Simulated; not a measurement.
{"property": "adsorption energy beyond DFT", "adsorbate": "O", "adsorbate_name": "oxygen atom", "adsorbate_formula": "O", "surface": "bare C54-TiSi₂(001)", "series": ["Adsorption of single atoms on bare C54-TiSi₂(001), changing the element", "Adsorption of OHx on bare C54-TiSi₂(001), changing the number of H", "Adsorption of O on bare silicides and aluminides, changing the compound"], "definition": "The energy of the slab with one adsorbate, less those of the relaxed clean slab and the free adsorbate, so that a negative one means binding. It has no zero-point, thermal or spin–orbit term.", "slab": "The slab was cut from the bulk crystal, with 4 atomic layers. The lowest 2 are held at the bulk's places. Its cell has 32 Ti and 64 Si, and one adsorbate on one side, which is 0.64 per nm².", "structures": "A value beyond DFT is from single points on r²SCAN+rVV10's lattice and structures, and not at its own minimum. The structure with the adsorbate is the lowest found in which it stays whole, from poses that learned potentials proposed. It is bonded to 1 Si and 1 Ti of the surface.", "methods": {"RPA": "Exact exchange and the RPA's correlation on PBEsol's orbitals, with PAW, cutoffs of 570 eV for the orbitals and 200 eV for the response, and the DFT code's own corrections for that cutoff and for the mesh. It takes the whole slab, without spin, in a cell 20 Å high, with a shifted 2×2 mesh, and the free adsorbate in a box, spin-polarised, with 2 unpaired electrons. The slab has Fermi–Dirac smearing of 0.1 eV.", "the functionals": "Plane-wave PAW DFT, with a dipole correction and Gaussian smearing of 0.2 eV, extrapolated to none. r²SCAN+rVV10 relaxed the slabs at a cutoff of 570 eV with a shifted 2×2 mesh, and their energies are single points with a Γ-centred 3×3 mesh. rev-vdW-DF2, vdW-DF2, optB88-vdW and RPBE each relaxed the lowest structure and its references again, with no search of its own (so a looser form may be lower in it) and with the slab scaled to its own lattice, at 510 eV (570 for vdW-DF2 and optB88-vdW). The free adsorbate is in a box, at Γ with 0.01 eV of smearing. The DFT code's cutoffs are the middle of a smooth edge, and its single points have its search for lower electronic states. The slab's runs have no spin, and that with the adsorbate was tested for a magnetic state."}, "known_errors": {"beyond DFT": "This sort of face and adsorbate is unchecked against measurements. In tests of convergence alone, a finer mesh or a higher response cutoff moved the RPA by 0.01 eV (1%) on average.", "the functionals": "This sort of face wasn't checked against measurements. On others r²SCAN+rVV10 mostly bound small adsorbates too strongly, with mean errors of 23% for atoms, radicals and CO on bare metals, 31% for other molecules there and 41% on bare conducting compounds. Against the RPA on its own structures, on Cu, Ru, Mo and TiN, r²SCAN+rVV10 bound molecules more strongly by 0.42 eV on average (44%, in 38 cases), and atoms and radicals by 0.45 eV (12%, in 17). rev-vdW-DF2 did so by 21% and 13%. In 70 random cases, two searches that were at least as thorough as this one differed by over 0.05 eV in five (by up to 1.2 eV, or about 50%), and in a sixth only one of them found a minimum with the molecule whole. So a lower structure is missed in a few per cent or more. In 25 cases, 1.3 to 2 times the area moved the energy by 0.02 eV on average (1%), and 0.19 at most. On ten metallic faces two more held layers moved CO's and O's energies by 0.06 eV on average (2%), and by 0.13 at most."}, "notes": ["This four-layer slab takes a slight (2×1) distortion, which is calculated and not a measured one.", "The energies here count from a higher, metastable form."], "adsorption_energy_eV": {"RPA": -6.3, "r²SCAN+rVV10": -6.91, "rev-vdW-DF2": -7.12, "optB88-vdW": -7.21, "RPBE": -6.51}, "agreement": "All the methods agree on the sign.", "structure": {"about": "In Å, from the slab's nearest atom, with z along the outward normal.", "cell_ang": [[12.547, 0.0, 0.0], [-1.763, 12.492, 0.0], [0.0, 0.0, 23.0]], "adsorbate": ["O 1.26 -0.30 1.05"], "nearest_atoms_of_the_slab": ["Si 0.00 0.00 0.00", "Ti 2.73 -0.65 -0.08", "Si 1.71 2.43 0.17", "Si 0.98 -2.99 -0.23", "Ti 0.54 -1.45 -2.20", "Si 2.32 0.67 -2.22", "Ti -0.84 2.51 -0.16", "Ti -1.67 -2.31 -0.16", "Si 3.53 -3.09 -0.15", "Si 4.53 1.37 -0.11"]}, "run_times": ["the RPA on PBEsol's orbitals, in the DFT code, 2 runs (96 to 97 atoms): 295 to 311 s each on one H200.", "the RPA on PBEsol's orbitals, in the DFT code (1 atoms): 11 s on one H100."]}